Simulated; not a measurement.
{"material": "Hf0.5Zr0.5O2 with La on 12.5% of the cation sites, Si on 6.25% of the cation sites and compensating vacancies on 3.12% of the O sites, stress-free", "series": ["Hf0.5Zr0.5O2 with 4 X on cation sites, 2 Si on cation sites and 2 anion vacancies, in a cell of 32 formula units, stress-free: the element X changes", "Hf0.5Zr0.5O2 with 2n La on cation sites, n Si on cation sites and n anion vacancies, in a cell of 32 formula units, stress-free: the number n changes", "Fluorite oxides with 4 La on cation sites, 2 Si on cation sites and 2 anion vacancies, in a cell of 32 formula units, stress-free: the host changes", "Hf0.5Zr0.5O2 with 4 La on cation sites, 2 X on cation sites and 2 anion vacancies, in a cell of 32 formula units, stress-free: the element X changes"], "method": "Plane-wave PAW DFT in our DFT code, with static nuclei, in a neutral periodic cell of 32 formula units, Hf13Zr13La4Si2O62. Structures were searched with the learned potential PET-MAD, which also proposed the steps, and relaxed on r²SCAN+rVV10's forces at the k-point (¼, ¼, ¼). Values in r²SCAN, PBEsol and LDA are each relaxed again in that functional, on its own lattice, and HSE06's are single points on the r²SCAN+rVV10 structures. Energies, gaps and charges are taken on four k-points that include Γ, after a search for lower electronic states, which also tries spin in the main method, and in the others if the gap is narrow. A gap is between the last filled and the first empty level there, a defect's included. The smooth cutoff is centred at 570 eV, or 510 eV in HSE06. The cell's edges are free and its angles held. The polar phase's long axis is a, its polar and spacer layers alternate along b, and its polar axis is c. Space groups are those of the pure oxides. The starting state was tested for a plateau by relaxing its atoms further, towards 0.001 eV/Å, and then its cell if they moved, and any fall of over 0.5 meV per formula unit was kept. The reversed states and any minimum on a route weren't tested so. The cations are in one fixed quasi-random arrangement. Coordinations are Hoppe's effective ones, with their weighted bond lengths. The dopants' and vacancies' sites aren't searched again in the reversed state, so it can differ in energy. Uniform reversal is a climbing elastic band on which the rows of anions along c are held in step, as is the ions' net shift along a and b. The atoms are otherwise free. A barrier is its top over the starting state. That top wasn't tested for a second unstable direction, so a lower way may lie beside it. The polarisation is half the charge that a reversal moves along c, by Berry phases. Those phases, and the images' and the reversed state's energies, are at (¼, ¼, ¼). The steepest slope is the field along c at which the band's own path would run downhill throughout. Nothing is relaxed in a field, so it only estimates the intrinsic coercive field. Real films switch by nuclei and moving walls, at lower fields.", "known_errors": ["The checks against measurements give mean differences, for r²SCAN+rVV10 unless another method is named. Our marks were set beforehand. A value's is in brackets, and changes between compositions or stresses have to be within 50% of their size, with 80% going the right way.", "The polarisation by the tetragonal route, against spontaneous ones inferred from Y-doped HfO2 films: 12% off on 3 values (mark 20%). This met our marks.", "That polarisation, against √3 times the remanent one of (111) HfO2 films with Ce, Y or Zr: 2.1 times as large on 5 values (mark 20%); the changes are 46% off; 2 of 2 go the right way. This missed our marks. A remanent value counts only the part of a film that is polar and switches.", "The steepest slope of a uniform reversal's energy against its polarisation, on the route where it's least, against the coercive fields along c of (111) HfO2 films with Ce, Y or Zr: 7.7 times as large on 5 values (mark 50%). This missed our marks. Films switch by nuclei and moving walls.", "Barriers have no measured values. Other dopants weren't checked, nor the effects of vacancies or strain.", "VASP's r²SCAN+rVV10 differs by 4% on 22 barriers (of 74 meV per formula unit on average).", "In undoped crystals, on 24 barriers (of 106 meV per formula unit on average), the differences from the RPA are 5% for r²SCAN+rVV10, 7% for r²SCAN, 5% for PBEsol, 9% for LDA and 12% for HSE06.", "The free path is searched twice, the second time harder, and the lower sound one is kept. ", "Our DFT code warns that the Berry phases' mesh is coarse, but 2×2×4 k-points changed 15 polarisations by 0.3% at most.", "Another quasi-random arrangement of the dopants changed 48 uniform barriers by 11% on average, and 37 meV per formula unit at most."], "starting_state": {"r²SCAN+rVV10": {"a_b_c_A": [5.347, 5.11, 5.128], "volume_per_cation_site_A3": 35.03, "by_element": {"La": {"coordination": 7.3, "bond_A": 2.445, "bader_charge_e": 2.17}, "Hf": {"coordination": 6.2, "bond_A": 2.108, "bader_charge_e": 2.71}, "Zr": {"coordination": 6.2, "bond_A": 2.132, "bader_charge_e": 2.68}, "Si": {"coordination": 4.3, "bond_A": 1.69, "bader_charge_e": 3.31}, "O": {"coordination": 2.9, "bond_A": 2.077, "bader_charge_e": -1.38}}, "mean_anion_shifts_from_fluorite_A": {"tetragonal_along_a": 0.35, "polar_along_c": 0.22, "antipolar_along_c": 0.215}}, "gap_eV": {"r²SCAN+rVV10": 4.18, "HSE06": 5.31}}, "uniform_reversal": {"by the tetragonal structure": {"motion": "The threefold oxygens go back through their fluorite sites, and the same layers end polar.", "no_band_to_a_reversed_state": "In r²SCAN+rVV10 the reversed state relaxed to a structure nearer to the tetragonal phase. It ended 0.46 Å rms from the pure tetragonal phase, with 13 atoms over 0.7 Å from its sites, and 20% of the way to the antipolar phase.", "r²SCAN+rVV10": {"tetragonal_minimum": "a distorted one, in which only 31% of the Hf and Zr that could have eight bonds keep them", "anions'_mean_travel_against_the_cations_A": 0.184, "effective_charge_of_an_anion_over_that_travel_e": -1.95, "images": {"charge_switched_uC_per_cm2": [0.0, 2.5, 5.7, 11.0, 17.8, 24.8, 31.8], "energy_meV_per_formula_unit": [0.0, 10.0, 14.5, 13.8, 10.2, -5.4, -15.6], "largest_force_left_eV_per_A": 0.03}}, "top": {"r²SCAN+rVV10": {"a_b_c_A": [5.338, 5.135, 5.112], "volume_per_cation_site_A3": 35.03, "by_element": {"La": {"coordination": 7.1, "bond_A": 2.426, "bader_charge_e": 2.16}, "Hf": {"coordination": 6.1, "bond_A": 2.108, "bader_charge_e": 2.71}, "Zr": {"coordination": 6.2, "bond_A": 2.135, "bader_charge_e": 2.68}, "Si": {"coordination": 4.2, "bond_A": 1.687, "bader_charge_e": 3.31}, "O": {"coordination": 2.9, "bond_A": 2.079, "bader_charge_e": -1.38}}, "mean_anion_shifts_from_fluorite_A": {"tetragonal_along_a": 0.327, "polar_along_c": 0.186, "antipolar_along_c": 0.175}}, "gap_eV": {"r²SCAN+rVV10": 4.19, "HSE06": 5.35}}}, "with the layers changing roles": {"motion": "The spacer layers turn polar as the polar ones turn into spacers. Halfway is the Pbcn structure, or the tetragonal one where the antipolar shift vanishes.", "no_band_to_a_reversed_state": "In r²SCAN+rVV10 the reversed state relaxed to a structure nearer to the tetragonal phase. It ended 0.43 Å rms from the pure tetragonal phase, with 10 atoms over 0.7 Å from its sites, and 45% of the way to the polar phase."}, "across the cation planes": {"motion": "The threefold oxygens go on through a plane of cations, by the Pbcm structure. That moves charge the opposite way to the other two routes.", "no_band_to_a_reversed_state": "In r²SCAN+rVV10 the reversed state distorted past our own limits for counting it as that phase, or changed its variant. It ended 0.34 Å rms from the pure polar phase, with 6 atoms over 0.7 Å from its sites, and 17% of the way to the antipolar phase."}}, "run_times": ["tighter r²SCAN+rVV10 relaxations of the phases in our DFT code, 11 runs (94 atoms): 71 to 249 s each on 8 vCPUs (AMD EPYC, Intel Xeon).", "one route's r²SCAN+rVV10 relaxations and elastic bands in our DFT code, with starts and steps from PET-MAD, 3 runs (94 atoms): 310 to 2,248 s each on 8 vCPUs (AMD EPYC, Intel Xeon).", "r²SCAN+rVV10 single points in our DFT code, with a search for lower electronic states and Bader charges (94 atoms): 2,425 s on 8 vCPUs (Intel Xeon).", "the phases, bands and saddle relaxed again in r²SCAN, in our DFT code, with steps from PET-MAD (94 atoms): 721 s on 8 vCPUs (Intel Xeon).", "tighter r²SCAN relaxations of the phases in our DFT code (94 atoms): 271 s on 8 vCPUs (AMD EPYC).", "r²SCAN single points in our DFT code, with a search for lower electronic states (94 atoms): 399 s on 8 vCPUs (Intel Xeon).", "the phases, bands and saddle relaxed again in PBEsol, in our DFT code, with steps from PET-MAD (94 atoms): 519 s on 8 vCPUs (Intel Xeon).", "tighter PBEsol relaxations of the phases in our DFT code (94 atoms): 391 s on 8 vCPUs (Intel Xeon).", "PBEsol single points in our DFT code, with a search for lower electronic states (94 atoms): 111 s on 8 vCPUs (Intel Xeon).", "the phases, bands and saddle relaxed again in LDA, in our DFT code, with steps from PET-MAD (94 atoms): 204 s on 8 vCPUs (AMD EPYC).", "tighter LDA relaxations of the phases in our DFT code (94 atoms): 437 s on 8 vCPUs (Intel Xeon).", "LDA single points in our DFT code, with a search for lower electronic states (94 atoms): 112 s on 8 vCPUs (Intel Xeon).", "HSE06 single points in our DFT code, with a search for lower electronic states (94 atoms): 1,801 s on 16 vCPUs (Intel Xeon).", "r²SCAN+rVV10 single points in our DFT code, with a search for lower electronic states and Berry phases (94 atoms): 349 s on 8 vCPUs (Intel Xeon).", "r²SCAN+rVV10 single points in our DFT code, with a search for lower electronic states (94 atoms): 175 s on 8 vCPUs (AMD EPYC)."]}